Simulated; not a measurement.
{"material": "amorphous SiO₂/largely crystalline HfO₂ with an oxide layer of 50% Mg and 50% Po, at 10.9×10¹⁴ cations/cm²", "family": "thinner and thicker dipole layers between amorphous silica and largely crystalline hafnia", "design": {"dopant": "Mg", "codopant": "Po", "share": 50, "cations": 12}, "added_cations_1e14_per_cm2": {"Mg": 5.44, "Po": 5.44}, "method": "Learned potentials made this structure. NEP89 quenched the two films, and PET-MAD relaxed them, and then, with every mass set to 25 u, melted the middle of the stack at 5000 K, held it at 3200 K for 4.5 ps, cooled it to 1400 K in 9 ps and then to 100 K, and relaxed it. r²SCAN at 500 eV (PAW, Γ point, dipole correction) then relaxed it for up to 12 steps, towards 0.12 eV/Å. Atoms tagged 0 stayed where the potentials put them, and those tagged 2 moved as one body. The undoped stacks' and crystalline oxides' values were calculated beforehand in the DFT code, with the same PAW files. A threshold shift is the vacuum step of a blank, which is the same stack with a layer of HfO₂, less this stack's. The blank's layer has as many cations as this one. What HSE06 adds to the blank is taken from a blank with eight. No cell was tested for whether bonds still join the silica to the hafnia.", "check_against_measurements": "At this dose the method failed its check. With La, Al and Y, mean shifts from the blank were 0.37 V off, where predicting no shift gives 0.29, though the three came out in the measured order. From the stack with no layer, which wasn't the check's zero, they were 0.20 V off. The measured values were interpolated or scaled from other doses, and the other elements and quantities are unchecked at this one. Measured with Mg alone, in other stacks: −0.2 V (Ritzenthaler et al., ICICDT 2015) and −0.5 V (Sato et al., VLSI Symposium 2008), both at unknown doses. No measured shift was compared for Po.", "limits": "There is no silicon channel, gate metal or fixed charge, and the layer was put at the interface by hand. The potentials have no explicit long-range electrostatics. PET-MAD's energies favour large dipoles more than r²SCAN's do, so it probably exaggerates differences between layers. The slab's free faces can set its gap. The melt's height is fixed by an assumed volume for each oxide, which the added thickness mostly repeats.", "note": "This is one small glass. Its step scatters from glass to glass by 0.6 to 1.2 V, depending on the layer, so only the mean of many is a prediction. A state's shares are as the DFT code divides it among the atoms, and another division would give other shares.", "zero_of_the_shifts": "The blank only adds HfO₂ to HfO₂, which should shift nothing, yet its vacuum step lies 0.41 ± 0.05 V from that of the stack with no layer, for an unknown cause. So the zero of these shifts is unsure by about that much, and those from the blank were mostly more negative than the measured ones.", "threshold_shift_of_all_cells_V": {"mean": -0.661, "standard_error": 0.072, "cells": 127, "mean_from_the_stack_with_no_layer": -0.252}, "r2SCAN": {"vacuum_step_hafnia_less_silica_eV": -2.082, "slab_gap_eV": 2.762, "highest_filled_state_shares": {"O": 0.95, "Si": 0.04, "Hf": 0.0, "Mg": 0.01, "Po": 0.0}, "lowest_empty_state_shares": {"O": 0.47, "Si": 0.02, "Hf": 0.02, "Mg": 0.01, "Po": 0.48}, "threshold_shift_V": 0.212, "largest_force_left_eV_per_angstrom": 0.092, "dopants": {"Mg": {"effective_coordination_number": 4.45, "oxygen_bond_angstrom": 2.014, "share_of_its_oxygens_on_Si": 0.31, "share_of_its_oxygens_on_Hf": 0.62}, "Po": {"effective_coordination_number": 3.82, "oxygen_bond_angstrom": 2.098, "share_of_its_oxygens_on_Si": 0.39, "share_of_its_oxygens_on_Hf": 0.52}}, "Si_O_Si_bridges": 41, "oxygens_on_one_Si": 14, "O_O_bonds": 0}, "structure_from_the_learned_potentials": {"cell_angstrom": [10.5, 10.5, 30.0], "elements": "O Si Si O Si Si O O O O O O O O Si Si O Si O O Si O Si O O O O O O O O O Si Si Si Si O Si O O O O O O O O O Si Si Si O O Si O Si Si Si O O Si O Si O O O O O O O O Si O O O O Hf O Hf Hf O O Hf O O Hf O O O O O O O O O Hf O O O O Hf Hf O Hf Hf Hf O O Hf O Hf O O Hf Hf Hf O Hf O Hf Hf O Hf O O O O O O O O O O O O Hf O O Hf O O Hf Hf O O Mg O Po Mg O O O O O Mg O O Po Mg Mg O O Po O O O Po O O O Mg O Po Po O", "tags": "001111010100100111101010100001111000001110011111100001000101111000001001212112212111211222221112121212211222212222211212111111122121111222211212111111111111111111111111111111", "positions_angstrom": [[3.792, 8.636, 7.769], [7.759, 6.128, 6.036], [9.838, 1.285, 9.662], [7.098, 1.265, 12.889], [0.023, 8.759, 9.096], [6.012, 9.54, 10.985], [2.529, 9.743, 5.84], [3.896, 5.155, 9.914], [0.84, 8.974, 7.643], [9.575, 7.407, 9.034], [9.82, 1.981, 8.171], [0.315, 0.647, 6.151], [0.922, 8.494, 10.39], [5.934, 2.507, 5.745], [5.158, 8.145, 8.51], [0.887, 9.043, 15.05], [4.761, 2.386, 12.443], [3.207, 1.015, 9.216], [7.823, 1.114, 20.148], [5.305, 6.587, 8.128], [4.523, 3.717, 13.365], [7.894, 6.068, 7.647], [3.068, 5.303, 11.302], [7.062, 10.428, 5.7], [6.498, 3.031, 9.808], [6.581, 5.103, 5.588], [7.075, 1.338, 7.898], [5.059, 8.904, 5.462], [7.426, 7.683, 5.627], [5.053, 8.462, 10.103], [5.169, 10.108, 12.255], [6.382, 0.345, 10.138], [7.37, 4.271, 10.46], [0.003, 4.905, 6.175], [1.467, 10.311, 6.924], [2.9, 5.617, 5.969], [6.392, 8.9, 7.767], [5.436, 4.038, 6.053], [1.857, 1.77, 12.629], [2.455, 6.766, 11.496], [7.838, 3.714, 11.936], [0.161, 3.307, 6.021], [8.515, 2.015, 5.849], [4.161, 4.999, 12.47], [7.82, 7.912, 14.244], [6.607, 5.659, 10.698], [3.055, 2.365, 10.133], [8.293, 2.2, 12.313], [6.095, 1.594, 9.133], [7.073, 1.446, 6.279], [10.377, 5.223, 7.774], [4.625, 1.343, 8.477], [3.629, 8.592, 6.133], [8.752, 4.706, 9.677], [6.535, 8.962, 6.128], [9.963, 1.967, 6.551], [4.356, 5.309, 8.393], [1.857, 4.179, 11.462], [9.2, 5.596, 5.454], [1.856, 2.562, 11.183], [3.168, 10.288, 10.183], [5.496, 1.025, 13.022], [9.758, 10.186, 9.357], [1.372, 5.433, 5.501], [4.016, 4.548, 5.382], [2.956, 5.472, 7.594], [5.168, 4.098, 7.668], [2.117, 0.875, 7.998], [5.876, 4.057, 14.174], [3.246, 7.139, 5.561], [9.157, 5.873, 8.626], [9.309, 2.387, 13.608], [4.299, 7.449, 24.618], [8.754, 1.564, 10.872], [0.802, 10.264, 24.573], [3.96, 9.242, 16.924], [2.333, 8.891, 15.862], [0.801, 3.644, 23.083], [4.302, 8.895, 23.096], [8.591, 4.623, 15.463], [6.053, 5.059, 22.602], [9.35, 5.574, 17.413], [0.433, 5.396, 16.122], [9.34, 6.46, 12.196], [4.3, 3.643, 23.086], [4.911, 0.908, 14.505], [4.32, 4.104, 17.109], [6.053, 10.308, 22.612], [0.8, 5.009, 24.558], [7.798, 10.263, 24.573], [7.803, 5.01, 24.558], [2.551, 5.057, 22.602], [2.139, 5.69, 18.583], [9.415, 1.787, 17.557], [2.686, 10.153, 20.403], [7.798, 2.205, 24.614], [9.873, 6.614, 19.13], [7.798, 7.45, 24.617], [8.083, 7.15, 17.246], [6.05, 6.305, 24.188], [4.387, 2.189, 18.399], [4.299, 2.203, 24.616], [0.801, 8.897, 23.099], [7.639, 2.374, 18.472], [0.541, 2.255, 18.701], [2.551, 2.529, 22.801], [9.551, 7.782, 22.807], [7.801, 8.896, 23.097], [9.549, 10.309, 22.617], [6.117, 10.321, 20.214], [6.05, 7.782, 22.805], [2.55, 10.31, 22.614], [9.55, 6.304, 24.188], [9.549, 1.062, 24.197], [2.55, 6.305, 24.188], [0.806, 9.28, 20.843], [9.404, 5.091, 20.485], [0.801, 2.205, 24.613], [6.059, 4.837, 20.509], [6.05, 1.058, 24.195], [3.129, 8.959, 18.787], [9.434, 10.461, 20.576], [0.081, 1.607, 20.425], [4.291, 9.062, 21.009], [0.819, 4.314, 20.981], [4.394, 5.96, 20.137], [7.904, 3.772, 20.947], [9.55, 2.53, 22.803], [4.305, 10.261, 24.57], [4.185, 0.958, 20.018], [4.302, 5.009, 24.559], [4.244, 7.104, 17.232], [7.532, 6.185, 20.268], [7.723, 4.448, 17.876], [7.737, 8.705, 15.951], [9.551, 5.057, 22.601], [6.049, 2.53, 22.802], [7.799, 3.644, 23.084], [2.551, 7.783, 22.806], [8.0, 0.133, 15.745], [2.709, 4.676, 20.326], [2.55, 1.06, 24.196], [7.804, 9.171, 21.002], [0.801, 7.45, 24.617], [0.551, 7.433, 12.023], [3.895, 0.794, 17.014], [2.386, 1.593, 14.586], [9.553, 1.249, 15.492], [3.237, 3.524, 14.385], [0.824, 8.165, 13.763], [6.097, 8.764, 19.033], [5.778, 9.176, 16.152], [6.176, 0.908, 18.319], [7.888, 7.825, 19.265], [5.896, 3.326, 19.17], [10.256, 8.67, 16.259], [6.384, 4.558, 16.14], [4.517, 7.701, 19.442], [6.107, 0.722, 16.066], [6.552, 2.608, 16.566], [4.255, 3.661, 21.054], [2.93, 5.627, 16.759], [2.502, 2.983, 18.962], [0.718, 2.73, 15.397], [0.633, 0.154, 14.857], [0.579, 8.708, 18.259], [9.255, 9.357, 18.828], [1.262, 0.203, 18.544], [7.288, 8.636, 11.415], [2.84, 8.514, 10.589], [9.938, 4.013, 18.815], [10.282, 4.308, 14.359], [7.423, 6.829, 12.455], [0.613, 1.94, 10.397]]}, "structure_after_r2SCAN": {"cell_angstrom": [10.5, 10.5, 30.0], "elements": "O Si Si O Si Si O O O O O O O O Si Si O Si O O Si O Si O O O O O O O O O Si Si Si Si O Si O O O O O O O O O Si Si Si O O Si O Si Si Si O O Si O Si O O O O O O O O Si O O O O Hf O Hf Hf O O Hf O O Hf O O O O O O O O O Hf O O O O Hf Hf O Hf Hf Hf O O Hf O Hf O O Hf Hf Hf O Hf O Hf Hf O Hf O O O O O O O O O O O O Hf O O Hf O O Hf Hf O O Mg O Po Mg O O O O O Mg O O Po Mg Mg O O Po O O O Po O O O Mg O Po Po O", "tags": "001111010100100111101010100001111000001110011111100001000101111000001001212112212111211222221112121212211222212222211212111111122121111222211212111111111111111111111111111111", "positions_angstrom": [[3.792, 8.636, 7.769], [7.759, 6.128, 6.036], [9.843, 1.267, 9.639], [7.148, 1.248, 12.887], [0.024, 8.753, 9.074], [6.035, 9.527, 10.958], [2.529, 9.743, 5.84], [3.913, 5.112, 9.912], [0.84, 8.974, 7.643], [9.57, 7.405, 9.047], [9.82, 1.981, 8.171], [0.315, 0.647, 6.151], [0.951, 8.497, 10.346], [5.934, 2.507, 5.745], [5.158, 8.145, 8.51], [1.004, 8.936, 14.918], [4.834, 2.393, 12.406], [3.212, 1.012, 9.203], [7.967, 0.852, 20.017], [5.305, 6.587, 8.128], [4.598, 3.722, 13.34], [7.894, 6.068, 7.647], [3.084, 5.282, 11.285], [7.062, 10.428, 5.7], [6.499, 3.016, 9.817], [6.581, 5.103, 5.588], [7.075, 1.338, 7.898], [5.059, 8.904, 5.462], [7.426, 7.683, 5.627], [5.055, 8.45, 10.107], [5.209, 10.084, 12.245], [6.379, 0.341, 10.128], [7.386, 4.242, 10.455], [0.003, 4.905, 6.175], [1.467, 10.311, 6.924], [2.9, 5.617, 5.969], [6.392, 8.9, 7.767], [5.436, 4.038, 6.053], [1.958, 1.74, 12.59], [2.474, 6.746, 11.445], [7.888, 3.685, 11.929], [0.161, 3.307, 6.021], [8.515, 2.015, 5.849], [4.169, 4.997, 12.464], [8.003, 7.733, 14.198], [6.611, 5.616, 10.719], [3.04, 2.386, 10.079], [8.339, 2.162, 12.266], [6.094, 1.592, 9.123], [7.073, 1.446, 6.279], [10.377, 5.223, 7.774], [4.625, 1.343, 8.477], [3.629, 8.592, 6.133], [8.752, 4.693, 9.666], [6.535, 8.962, 6.128], [9.963, 1.967, 6.551], [4.356, 5.309, 8.393], [1.865, 4.159, 11.482], [9.2, 5.596, 5.454], [1.87, 2.544, 11.153], [3.186, 10.313, 10.209], [5.547, 1.017, 12.968], [9.758, 10.172, 9.347], [1.372, 5.433, 5.501], [4.016, 4.548, 5.382], [2.956, 5.472, 7.594], [5.168, 4.098, 7.668], [2.117, 0.875, 7.998], [5.936, 4.123, 14.142], [3.246, 7.139, 5.561], [9.157, 5.873, 8.626], [9.43, 2.292, 13.5], [4.483, 7.154, 24.383], [8.732, 1.535, 10.816], [0.986, 9.968, 24.338], [4.114, 9.06, 16.717], [2.469, 8.724, 15.686], [0.985, 3.348, 22.848], [4.486, 8.6, 22.861], [8.754, 4.432, 15.342], [6.237, 4.763, 22.366], [9.561, 5.388, 17.226], [0.61, 5.338, 15.883], [9.338, 6.403, 12.068], [4.484, 3.348, 22.85], [4.958, 0.887, 14.45], [4.509, 3.95, 17.004], [6.237, 10.013, 22.376], [0.984, 4.714, 24.323], [7.983, 9.968, 24.337], [7.987, 4.715, 24.323], [2.735, 4.762, 22.367], [2.345, 5.534, 18.409], [9.558, 1.601, 17.44], [2.87, 9.891, 20.192], [7.982, 1.91, 24.379], [10.064, 6.441, 18.954], [7.982, 7.155, 24.382], [8.24, 6.923, 17.097], [6.234, 6.01, 23.953], [4.538, 1.974, 18.276], [4.483, 1.908, 24.381], [0.985, 8.602, 22.863], [7.802, 2.167, 18.393], [0.718, 2.034, 18.522], [2.736, 2.233, 22.566], [9.735, 7.487, 22.571], [7.985, 8.601, 22.862], [9.734, 10.014, 22.381], [6.28, 10.047, 20.02], [6.234, 7.487, 22.57], [2.734, 10.014, 22.379], [9.734, 6.009, 23.953], [9.733, 0.766, 23.962], [2.734, 6.01, 23.953], [0.978, 9.008, 20.583], [9.607, 4.842, 20.258], [0.985, 1.91, 24.378], [6.257, 4.636, 20.292], [6.234, 0.763, 23.96], [3.274, 8.712, 18.563], [9.593, 10.222, 20.366], [0.238, 1.374, 20.232], [4.473, 8.787, 20.771], [1.008, 4.035, 20.766], [4.606, 5.737, 19.93], [8.117, 3.484, 20.64], [9.734, 2.235, 22.568], [4.489, 9.966, 24.335], [4.346, 0.712, 19.859], [4.486, 4.714, 24.323], [4.436, 6.903, 17.009], [7.747, 5.962, 20.156], [7.949, 4.267, 17.808], [7.92, 8.562, 15.877], [9.735, 4.762, 22.366], [6.233, 2.234, 22.567], [7.983, 3.349, 22.849], [2.735, 7.488, 22.571], [8.166, -0.015, 15.598], [2.892, 4.45, 20.12], [2.734, 0.765, 23.961], [7.986, 8.891, 20.774], [0.985, 7.154, 24.382], [0.546, 7.371, 11.896], [4.033, 0.598, 16.886], [2.507, 1.532, 14.512], [9.682, 1.141, 15.36], [3.338, 3.473, 14.379], [0.889, 8.102, 13.608], [6.281, 8.528, 18.798], [5.936, 9.041, 15.967], [6.342, 0.707, 18.168], [8.086, 7.58, 19.101], [6.054, 3.127, 18.961], [10.398, 8.529, 16.127], [6.549, 4.396, 16.121], [4.688, 7.455, 19.172], [6.279, 0.574, 15.921], [6.766, 2.447, 16.42], [4.426, 3.407, 20.809], [3.122, 5.433, 16.591], [2.668, 2.784, 18.746], [0.83, 2.646, 15.308], [0.801, 0.059, 14.78], [0.742, 8.508, 18.094], [9.413, 9.16, 18.603], [1.445, -0.002, 18.339], [7.319, 8.635, 11.384], [2.858, 8.519, 10.572], [10.265, 3.875, 18.553], [10.405, 4.186, 14.217], [7.45, 6.815, 12.373], [0.596, 1.918, 10.429]]}, "run_times": ["melt and quench of 2 cells with the learned potential PET-MAD, 64 runs (174 atoms): 2,159 to 5,844 s each on 4 vCPUs (AMD EPYC, Intel Xeon).", "r²SCAN relaxation, 128 runs (174 atoms): 508 to 2,954 s each on 16 vCPUs (AMD EPYC, Intel Xeon).", "HSE06 single point, 4 runs (174 atoms): 959 to 1,443 s each on 16 vCPUs (AMD EPYC)."]}